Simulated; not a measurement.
{"formula": "NaF", "space_group": "Fm-3m", "property": "relaxed structure and ground state", "method": {"name": "OFR2", "program": "VASP 6.6.1", "in_general": "The crystal is relaxed with density functional theory in VASP, a plane-wave PAW code, using OFR2, a meta-GGA functional that takes the density's Laplacian in place of the orbitals' kinetic energy, with spin. DFT starts from a learned potential's guess (PET-MAD or PET-OMat) where that lies near the starting structure, and from the starting structure too where the guess goes far. A few collinear magnetic orders are tried wherever a moment survives, and the relaxation keeps the starting symmetry unless such an order lowers it. All this is at 0 K, for perfectly ordered crystals, without zero-point energy, spin–orbit coupling, a Hubbard U or long-range dispersion forces. VASP gives the energies, forces and stresses, and our own optimiser moves the atoms and the cell, with the stress corrected for the finite cutoff. In our tests 14 of 17 magnets with up to four atoms gave a result, for 4 to 38 core-hours each, and most larger ones hadn't after three hours on 16 CPUs. Its stress missed its energy's slope by enough to move the volumes of elemental H, Mn and Fe by 4 to 5%, and its forces on Zr were noisy by up to 0.08 eV/Å. Two elements that it doesn't take here converged in it to energies that seem too low by over 0.1 eV per atom, and a compound could do the same.", "caveats": ["In our tests this functional took one or more elements, which it isn't run on, to energies that seem too low by over 0.1 eV per atom. A compound could do the same."]}, "structure": {"cell": {"a": 4.592}, "sites": [["Na", "4a", 0, 0, 0], ["F", "4b", 0.5, 0.5, 0.5]], "relaxed_in": "OFR2", "starting_structure": "a measured one from the Crystallography Open Database", "before_relaxation": {"space_group": "Fm-3m", "cell": {"a": 4.634}, "sites": [["Na", "4a", 0, 0, 0], ["F", "4b", 0.5, 0.5, 0.5]]}}, "values": {"volume_Å3_per_atom": 12.1, "density_g_per_cm3": 2.88, "formation_energy_eV_per_atom": -2.688, "band_gap_eV": 6.43, "least_direct_gap_eV": 6.43, "magnetic_order": "none"}, "measured": ["Measured at 303 K: a = 4.634 Å (Deshpande, Acta Crystallographica, 1961; COD 9007457). The relaxed volume is 2.7% smaller."], "notes_on_the_results": {"notes": ["Relaxed NaF: space group Fm-3m, 2 atoms in the primitive cell, 12.10 Å³ per atom, 2.88 g/cm³", "Neighbours: Na has 6 F at 2.30 Å [NaF₆ octahedron]. F has 6 Na at 2.30 Å. The shortest Na–Na distance is 3.25 Å.", "Formation energy: −2.688 eV per atom, from bcc Na (space group Im-3m) and F₂ molecules.", "Magnetism: no moments survive from a start with parallel spins.", "Band gap (OFR2): 6.43 eV, direct, at Γ."]}, "run_times": {"this_calculation": ["VASP, OFR2 single point, 2 runs (2 atoms): 27 s (9×9×9 k-mesh) and 31 s (6×6×6 k-mesh, spin-polarised, light settings) on 4 vCPUs (AMD EPYC).", "The learned potential PET-OMat, finite-difference Hessian to precondition DFT's relaxation (2 atoms): 15 s on 4 vCPUs (AMD EPYC).", "VASP, OFR2 relaxation (2 atoms, 6×6×6 k-mesh, 3 steps): 62 s on 4 vCPUs (AMD EPYC).", "VASP, OFR2 single point with band energies (2 atoms, 7×7×7 k-mesh, bands at 98 k-points): 55 s on 4 vCPUs (AMD EPYC).", "Together these used 13 vCPU-minutes."]}}